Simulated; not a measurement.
{"formula": "Mg5Pt6Ga", "space_group": "Immm", "property": "optical response and colour of a metal", "method": {"name": "r²SCAN", "program": "dft", "known_error": "In our tests on 21 metals, its reflectance near 633 nm missed the measured one by 4 percentage points in the median, but by 19 to 28 in copper, TiN and AuAl₂, and in an earlier test by 38 in VN."}, "notes": ["The spectrum is that of independent particles, without local fields or spin–orbit coupling. The free electrons' damping isn't calculated, but taken as 0.1 eV. The transitions between bands are smeared by 0.1 eV, and their lifetimes, which would smooth peaks and dips, are left out.", "A reflectance is a flat surface's at normal incidence, and the colour is that of its mirror reflection in daylight. They and ε are means over polarisations. The film is free-standing and has that mean ε, and the sunlight is AM1.5G. The sphere is far smaller than the wavelength, and a value for a range is a mean over photon energy.", "The lowest plasmon is taken as the first energy at which ε₁ rises through zero with an ε₂ under 2, or under 5 if that zero is sharp. The strongest peak of energy loss can lie far higher. Over 8 eV ε₁ often grazes zero, so the plasmon can be many eV wide, and another zero could have counted. Its energy hasn't been tested against measurement."], "values": {"unscreened_plasma_energy_of_free_electrons_eV": 6.49, "least_unscreened_plasma_energy_over_polarisations_eV": 5.29, "polarisation_of_plasmon_and_onset": "along b", "lowest_plasmon_eV": 17.02, "interband_onset_eV": null, "reflectance_percent": {"450 nm": 56, "550 nm": 57, "633 nm": 61, "650 nm": 61}, "permittivity_at_633_nm": {"ε1": -7.3, "ε2": 17}, "interband_ε2": {"0.5 eV": 41, "0.75 eV": 21, "1 eV": 21, "1.25 eV": 19, "1.5 eV": 18, "2 eV": 16, "3 eV": 11, "5 eV": 5.5}, "plasmonic_quality_−ε1/ε2_at_633_nm": 0.44, "colour_CIELAB": {"L*": 81, "a*": 2, "b*": 2, "C*": 3}, "sunlight_absorbed_by_an_opaque_piece_percent": 33, "daylight_through_a_10_nm_film_percent": 28, "width_of_hyperbolic_range_eV": 0.0, "absorption_of_a_small_sphere_in_water_um2_per_um3": {"400 to 700 nm": 19, "700 to 1350 nm": 5.1}, "mean_interband_ε2_from_800_to_2500_nm": 22}, "structure": {"cell": {"a": 4.161, "b": 7.067, "c": 12.461}, "sites": [["Mg", "2a", 0, 0, 0], ["Mg", "4i", 0, 0, 0.3289], ["Mg", "4j", 0.5, 0, 0.1631], ["Pt", "4h", 0, 0.2363, 0.5], ["Pt", "8l", 0, 0.2565, 0.1649], ["Ga", "2d", 0.5, 0, 0.5]], "relaxed_in": "r²SCAN", "starting_structure": "a calculated one from the Alexandria database"}, "ground_state": {"method": "r²SCAN", "program": "dft", "energy_above_hull_meV_per_atom": 0, "magnetic_order": "none"}, "notes_on_the_results": {"notes": ["The free electrons' plasma energy is 6.49 eV (5.8 along a, 8.1 along b and 5.3 along c). The plasmon is given for light polarised along b, where the crystal conducts best. That polarisation's ε₁ first rises through zero at 4.87 eV, but with an ε₂ of 4.8 that is too damped to count as a plasmon. With such a loss a zero counts only if its width is under a fifth of its energy, and this one's width is 2.97 eV. The lowest zero that is sharp, or has little loss, is the plasmon at 17.02 eV.", "For light polarised along b, the ε₂ of the transitions between bands is already over 1 at 0.3 eV, the lowest energy that is looked at, so no onset is given. A clear window, in which it stays under 1 just above the plasmon, is looked for only where the plasmon lies under 5 eV.", "At 633 nm, by axis, ε is −4.6 + 17i along a, −12 + 16i along b and −5.3 + 17i along c. Depending on the polarisation, it reflects 57% along a, 68% along b and 58% along c, a contrast of 11 points.", "The absorption of a small sphere of it in water has no strong, clear peak between 0.5 and 5 eV, but rises to 75 μm² per μm³ by 5 eV. The sphere's plasmon needs ε₁ near −3.5 and a small ε₂.", "From 7.45 eV to 7.85 eV, ε₁ is negative for one polarisation and positive for another, and that is the widest of several such stretches. But to count as hyperbolic it has to be larger in size than ε₂ in both, and no such range is 0.05 eV wide. Within that stretch it comes nearest at 7.69 eV, where ε is −0.16 + 3.1i along a, 0.20 + 3.3i along b and −0.19 + 3.1i along c."]}, "run_times": {"this_property": ["r²SCAN single point with independent-particle optics (12 atoms, 324 k-points, 162-point k-mesh for the optics, 174 bands, k·p interpolation between the k-points): 2.5 min on 4 vCPUs (AMD EPYC)."]}}